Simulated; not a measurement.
{"formula": "MnCu6Al", "space_group": "P-6m2", "property": "Bader charges", "method": {"name": "r²SCAN, with Bader's analysis of the density", "program": "our DFT code", "known_error": "In our tests on over 100 crystals, our DFT code's and VASP's mean charges of an element differed by 0.01 e in the median, and by about 0.3 e at most, in perchlorates, where our DFT code's match a calculation with all the electrons."}, "notes": ["A Bader charge is not an oxidation state: in a salt it's usually smaller, and in an alloy it also counts how the atoms share the space.", "Our own script averages the atoms' charges, and gives any maximum of the density on a bond between two like atoms of a non-metal or metalloid to those atoms.", "Electrons between the atoms, as in an electride, count as an atom's unless the density has a maximum there.", "The remaining notes are on the crystal's structure and ground state.", "r²SCAN can give a metal moments that are too large, or that the real one lacks, and can choose the wrong order."], "caution": "The crystal's structure or ground state is in some doubt; see the notes after the results.", "values": {"mean_charges_e": {"Mn": 0.71, "Cu": -0.38, "Al": 1.6}, "mean_basin_volumes_Å3": {"Mn": 11.1, "Cu": 13.2, "Al": 7.4}}, "structure": {"cell": {"a": 5.165, "c": 4.224}, "sites": [["Mn", "1a", 0, 0, 0], ["Cu", "3j", 0.5015, 0.4985, 0], ["Cu", "3k", 0.8308, 0.1692, 0.5], ["Al", "1d", "1/3", "2/3", 0.5]], "relaxed_in": "r²SCAN", "starting_structure": "a calculated one from the Alexandria database"}, "ground_state": {"method": "r²SCAN", "program": "our DFT code", "energy_above_hull_meV_per_atom": 25, "magnetic_order": "antiferromagnetic"}, "notes_on_the_results": {"notes": ["The remaining notes are on the crystal's structure and ground state.", "A non-collinear magnetic order, of which none was calculated, is likely to be lower.", "In its magnetic order, a distortion strains the crystal by up to 0.4% and shifts atoms by up to 0.02 Å, which is averaged out in the structure that is given."]}, "run_times": {"this_property": ["Our DFT code, r²SCAN single point with Bader charges (16 atoms, 500 k-points, spin-polarised): 57 s on 16 vCPUs (AMD EPYC)."]}}